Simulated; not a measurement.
{"formula": "La3AgGeSe7", "space_group": "P6_3", "property": "electric field gradients and quadrupole couplings", "method": {"name": "r²SCAN+rVV10", "program": "dft", "known_error": "In our tests on 74 crystals, 83 quadrupole couplings of various elements lay typically 10% from the measured ones, and within 25% four times in five, though small ones can be far off."}, "notes": ["The gradients are for atoms at rest. Vzz is the tensor's principal value of largest size. A coupling is the size of eQVzz/h, for the isotope's tabulated quadrupole moment Q (Stone, IAEA, INDC(NDS)-0833, 2021). A site's number counts its element's sites in the structure's order.", "The remaining notes are on the crystal's structure and ground state.", "r²SCAN+rVV10 puts Cu's and Ag's filled d levels too high, so such a compound's gap is typically 0.6 to 1.1 eV too narrow, and can close."], "caution": "Some of these results are doubtful; see the notes after them.", "values": {"sites": {"Ag": {"Vzz_1e21_V_per_m2": 15.2, "asymmetry": 0.0}, "La": {"Vzz_1e21_V_per_m2": -6.1, "asymmetry": 0.86, "Vzz_axis": "at 27° to its shortest bond (to Se)", "isotope": "139La", "quadrupole_coupling_size_MHz": 30.4, "highest_NQR_line_MHz": 5.99}, "Ge": {"Vzz_1e21_V_per_m2": -2.0, "asymmetry": 0.0, "isotope": "73Ge", "quadrupole_coupling_size_MHz": 9.46, "highest_NQR_line_MHz": 1.58}, "Se1": {"Vzz_1e21_V_per_m2": 31.7, "asymmetry": 0.0}, "Se2": {"Vzz_1e21_V_per_m2": 8.84, "asymmetry": 0.51}, "Se3": {"Vzz_1e21_V_per_m2": 32.1, "asymmetry": 0.04}}}, "structure": {"cell": {"a": 10.834, "c": 6.123}, "sites": [["Ag", "2a", 0, 0, 0], ["La", "6c", 0.1283, 0.3578, 0.4533], ["Ge", "2b", "1/3", "2/3", 0.8664], ["Se", "2b", "1/3", "2/3", 0.246], ["Se", "6c", 0.0961, 0.268, 0.9687], ["Se", "6c", 0.1035, 0.5829, 0.7132]], "relaxed_in": "r²SCAN+rVV10", "starting_structure": "a guess, made by putting other elements into another crystal's structure, and relaxing or resizing it with learned potentials"}, "ground_state": {"method": "r²SCAN+rVV10", "program": "dft", "energy_above_hull_meV_per_atom": 0, "magnetic_order": "none"}, "notes_on_the_results": {"notes": ["Where the asymmetry is near 1, Vzz's sign and axis say little."]}, "run_times": {"this_property": ["r²SCAN+rVV10 single point with electric field gradients (24 atoms, 96 k-points): 37 s on 16 vCPUs (AMD EPYC)."]}}